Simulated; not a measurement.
{"formula": "CoPt3", "space_group": "Pm-3m", "property": "the elastic constants, and the bulk, shear and Young's moduli", "method": {"name": "small strains, starting from the crystal as relaxed in AM05", "program": "VASP 6.6.1", "run_in": "AM05", "as_run": ["VASP strained the relaxed crystal, in AM05."], "in_general": "The cell is strained slightly along each independent direction, its atoms are relaxed, and the elastic constants are read from the stresses, in the ground state's own method and magnetic order. The moduli are Hill's means for a dense polycrystal at 0 K. They say how a perfect crystal gives at first, and nothing of when it yields or breaks. Our DFT code, VASP or ABINIT gives the forces and stresses, and our own scripts fit the constants to them. Outside our DFT code they also relax the atoms, and they correct VASP's stress for its cutoff."}, "notes": ["VASP strained the relaxed crystal, in AM05."], "structure": {"cell": {"a": 3.823}, "sites": [["Co", "1a", 0, 0, 0], ["Pt", "3c", 0, 0.5, 0.5]], "relaxed_in": "AM05", "starting_structure": "a measured one from the Crystallography Open Database"}, "values": {"bulk_modulus_in_GPa": 253, "shear_modulus_in_GPa": 111, "Young's_modulus_in_GPa": 291}, "notes_on_the_results": {"notes": ["Elastic constants in GPa (atoms relaxed under strains of about 2%): C₁₁ = 361, C₁₂ = 200, C₄₄ = 137.", "A polycrystal, by Hill's mean: bulk modulus 253 GPa, shear modulus 111 GPa, Young's modulus 291 GPa, Poisson's ratio 0.31."]}, "run_times": {"this_calculation": ["The learned potential PET-OMat, finite-difference Hessian to precondition DFT's relaxation, 3 runs (4 atoms): 1 to 2 s each on 4 vCPUs (AMD EPYC), summing to 4 s.", "VASP, AM05 relaxation in a fixed cell for the elastic constants, 3 runs (4 atoms, 19×19×19 k-mesh, spin-polarised, 1 step): 14 to 70 min each on 16 vCPUs (AMD EPYC), summing to 2.5 h.", "Together these used 40 vCPU-hours."]}}